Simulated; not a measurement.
{"formula": "NiRh2Pt5", "space_group": "Fmmm", "property": "magnetic ground state among collinear orders", "method": {"name": "r²SCAN", "program": "dft", "known_error": "On metals of V to Ni other than oxides and halides in our tests, it told rightly whether a magnet has a net moment or is an antiferromagnet in 82 of 96, made strong magnets' net moments 14% too large on average, and gave moments to 13 of 22 that have no magnetic order. Its competing phases and elements may have used any of our builds. Put on one zero, their energies agreed within 0.13 meV per atom in nine of ten, but about one magnetic run in fifty ended in another state."}, "notes": ["The moments are spins alone, and a site's is that within a sphere whose radius is about 0.4 of its atom's shortest bond.", "A label such as Pt1 counts that element's sites, in the structure's order.", "The values with spin–orbit coupling rest on a further run, with no atom moved and the spins started along c. All the others leave it out.", "Moments that are too large can reverse the polarisation's sign, as they do in iron.", "In our tests r²SCAN made most magnetic metals' net moments too large, a few by over half. A weak moment can be several times too large, and even a large one may not be real.", "The magnetic orders were compared without spin–orbit coupling, which is strong on Rh, and can change which is lowest."], "caution": "Some of these results are doubtful; see the notes after them.", "values": {"magnetic_order": "ferromagnetic", "kind_of_order_is_decided_in_this_method": true, "net_moment_μB_per_formula_unit": 5.08, "magnetisation_T": 0.51, "site_moments_μB": {"Ni": 1.12, "Rh": 1.07, "Pt1": 0.34, "Pt2": 0.42}, "spin_polarisation_at_fermi_level_percent": -13, "with_spin_orbit": {"sizes_of_spin_moments_μB": {"Ni": 1.06, "Rh": 0.94, "Pt": 0.36}, "net_spin_moment_μB_per_formula_unit": 4.54}, "without_it_on_the_same_k_points": {"sizes_of_spin_moments_μB": {"Ni": 1.11, "Rh": 1.06, "Pt": 0.4}, "net_spin_moment_μB_per_formula_unit": 5.05}, "list_of_orders": [{"order": "parallel spins", "energy_meV_per_magnetic_atom": 0}, {"order": "spins opposed in all of the Rh–Rh pairs at 2.73 Å and none of the Ni–Ni pairs at 4.75 Å (0.3 μB on Rh and 0.1 μB on Pt)", "energy_meV_per_magnetic_atom": 59}, {"order": "spins opposed in all of the Rh–Rh pairs at 2.73 Å and all of the Ni–Ni pairs at 4.75 Å (0.2 μB on Rh and no moment on Pt)", "energy_meV_per_magnetic_atom": 61}]}, "structure": {"cell": {"a": 5.457, "b": 7.785, "c": 10.944}, "sites": [["Ni", "4a", 0, 0, 0], ["Rh", "8i", 0, 0, 0.2494], ["Pt", "4b", 0, 0, 0.5], ["Pt", "16j", 0.25, 0.25, 0.1248]], "relaxed_in": "r²SCAN", "starting_structure": "a calculated one from the Alexandria database"}, "ground_state": {"method": "r²SCAN", "program": "dft", "energy_above_hull_meV_per_atom": 16}, "notes_on_the_results": {"notes": ["By their coarse meshes of k-points, the list's energies can be several meV off.", "The polarisation is averaged over about 0.1 eV, and is negative since it favours the minority spin.", "This is the lowest state found from 27 collinear starts. The list's distances and energies, per Ni or Rh atom, are from rougher runs with fewer k-points, on the structure relaxed from parallel spins. With the two compared states relaxed and with the full k-points, the best other state lies 55 meV per Ni or Rh atom higher. The list leaves out further states, from +65 up."]}}